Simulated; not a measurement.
{"formula": "Ta3Nb3Au", "space_group": "P-1", "property": "plasma frequency and Fermi velocity", "method": {"name": "r²SCAN", "program": "The DFT code and BoltzTraP2 26.3.1", "known_error": "In our tests on 28 metals, its plasma frequencies missed the measured ones by 13% in the median and were mostly too high, most of all in the magnets Fe and FeSn, at 1.7 and 2.6 times the measured."}, "notes": ["BoltzTraP2 interpolated the bands from 9570 irreducible k-points. The sums over the Fermi surface are at 300 K, without spin–orbit coupling. The plasma frequency is Drude's, unscreened. All electrons are taken to have one mean free path λ, which isn't calculated. Correlations that make electrons heavier are left out."], "structure": {"cell": {"a": 5.729, "b": 7.118, "c": 7.191, "alpha": 118.2, "beta": 98.66, "gamma": 97.08}, "sites": [["Ta", "2i", 0.05, 0.2885, 0.4343], ["Ta", "2i", 0.2415, 0.9925, 0.9974], ["Ta", "2i", 0.3823, 0.1493, 0.7247], ["Nb", "2i", 0.1085, 0.8572, 0.2854], ["Nb", "2i", 0.177, 0.423, 0.1384], ["Nb", "2i", 0.3209, 0.5745, 0.8597], ["Au", "2i", 0.4576, 0.724, 0.5746]], "relaxed_in": "r²SCAN", "starting_structure": "a calculated one from the Alexandria database"}, "values": {"plasma_frequency_eV": 2.8, "rms_fermi_velocity_1e5_m_per_s": 2.49, "resistivity_times_mean_free_path_1e-16_ohm_m2": 17.1, "lowest_plasma_frequency_eV": 2.53, "highest_plasma_frequency_eV": 2.98, "resistivity_times_mean_free_path_along_best_axis_1e-16_ohm_m2": 15.5, "resistivity_times_mean_free_path_along_worst_axis_1e-16_ohm_m2": 20.3}, "ground_state": {"method": "r²SCAN", "program": "dft", "energy_above_hull_meV_per_atom": 50, "magnetic_order": "none"}, "notes_on_the_results": {"notes": ["The plasma frequency is 2.98 eV at 12° from the normal to the bc plane, 2.87 at 15° from [011] and 2.53 at 8° from [01−1], with a root mean square of 2.80. On their own k-mesh, these sums have 0.86 states per eV and atom at the Fermi level.", "The resistivity times λ is 15.5 × 10⁻¹⁶ Ω m² at 17° from [1−1−1], 16.1 at 19° from the normal to the bc plane and 20.3 at 10° from [01−1], with a harmonic mean of 17.1."]}, "run_times": {"this_property": ["r²SCAN single point with band energies, 18 runs (14 atoms, 210 k-points): from 21 s (bands at 320 k-points) to 1.8 min (bands at 1,197 k-points) on 16 vCPUs, summing to 19 min.", "BoltzTraP2, band interpolation and Boltzmann transport, 3 runs (14 atoms, 10 bands): from 4 s (170 irreducible k-points) to 7 s (1,216 irreducible k-points) on 4 vCPUs (Intel Xeon), summing to 15 s.", "BoltzTraP2, band interpolation and Boltzmann transport, 2 runs (14 atoms, 10 bands): 26 s (3,520 irreducible k-points) and 4.3 min (9,570 irreducible k-points) on 32 vCPUs.", "Together these used 7.5 vCPU-hours."]}}